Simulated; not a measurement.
{"formula": "Cu2CdSiTe2S2", "space_group": "Fmm2", "property": "point defect", "of": {"defect": "S vacancy"}, "method": {"name": "HSE06 supercell at one k-point, with the atoms held where r²SCAN left them after a search in PBEsol, and corrected for its size", "program": "VASP 6.6.1, with our DFT code for the band gap and the permittivities, and pydefect 0.10.1 for the correction", "known_error": "Seven anion vacancies' levels were 0.5 eV from measured ones on average."}, "notes": ["Charges from +2 to 0 were calculated, in a supercell of 48 atoms whose images lie 10.7 Å apart. There, at one mean-value k-point, away from Γ, VASP relaxed seven defect structures with PBEsol, and then, with r²SCAN, the best at each charge that the defect held. A relaxation stops, often at its first step in the second functional, once it is predicted to gain under 4 meV more in the first or 8 meV in the second, and that gain is counted. One that runs out of steps may have up to 50 meV left. The size correction (after Kumagai and Oba) uses a static permittivity of 10.9 to 12.3 by axis.", "Only the nearest neighbours are listed, so longer bonds may be left out.", "The remaining notes are on the crystal's structure and ground state.", "r²SCAN puts Cu's and Ag's filled d levels too high, so such a compound's gap is typically 0.6 to 1.1 eV too narrow, and can close."], "caution": "Some of these results are doubtful; see the notes after them.", "structure": {"cell": {"a": 8.194, "b": 8.265, "c": 11.006}, "sites": [["Cu", "8b", 0.25, 0.25, 0], ["Cd", "4a", 0, 0, 0.2079], ["Si", "4a", 0, 0, 0.7114], ["Te", "8c", 0, 0.231, 0.859], ["S", "8d", 0.2143, 0, 0.5947]], "relaxed_in": "r²SCAN", "starting_structure": "a calculated one from the Open Quantum Materials Database"}, "values": {"host_band_gap_eV": 1.17, "stable_charges": [0], "further_charges_may_be_stable": true, "transition_levels": []}, "ground_state": {"method": "r²SCAN", "program": "our DFT code", "energy_above_hull_meV_per_atom": 77, "magnetic_order": "none"}, "notes_on_the_results": {"notes": ["VASP then ran HSE06 on one of the defect's structures and on the perfect cell, with the atoms held. Those are the states that were stable in r²SCAN or might become so, and the hybrid hasn't tested any other charge. The valence-band top is the perfect cell's highest level, moved by r²SCAN's step from its k-point to the true top, and the gap of 1.2 eV is HSE06's by our DFT code. These values leave out spin–orbit coupling, which narrows the ground state's gap by 0.02 eV.", "The defect is neutral at every Fermi level, with no level found in the gap. No positive state was found to be stable in the gap. No negative state was found to be stable in the gap.", "Counting from the valence-band top, the study from r²SCAN's energies, in the same gap, has no level in the gap.", "At a charge of 0, one Cd atom nearby moves 1.4 Å towards the site, and then has 1 Si at 2.63 Å and 2 Te at 2.95 Å.", "No run was made at a negative charge, since the search stops where PBEsol shows no level of the defect's own for more electrons, so such a state isn't ruled out."]}, "run_times": {"this_property": ["Our DFT code, r²SCAN single point (8 atoms, 4×4×4 k-mesh): 12 s on 4 vCPUs (AMD EPYC).", "Our DFT code, HSE06 single point with band energies (8 atoms, 75 k-points, bands at 1 k-point): 56 s on 16 vCPUs (AMD EPYC).", "Our DFT code, r²SCAN single point with band energies (8 atoms, 5×5×5 k-mesh, bands at 4 k-points): 17 s on 4 vCPUs (AMD EPYC).", "Our DFT code, r²SCAN DFPT Γ-point phonons, permittivity and Born charges with their ground state (8 atoms, 200 k-points, further k-points of its own for the field's response): 84 s on 16 vCPUs (AMD EPYC).", "pydefect, finite-size charge corrections, 4 runs: 2 s each on 4 vCPUs, summing to 8 s.", "Its runs, timed or not, include those on the perfect crystal, and the semilocal search for the defect's structures."]}}